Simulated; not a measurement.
{"formula": "CaB6O10", "space_group": "P2_1/c", "property": "electric field gradients and quadrupole couplings", "method": {"name": "r²SCAN", "program": "dft", "known_error": "In our tests on 74 crystals, 83 quadrupole couplings of various elements lay typically 10% from the measured ones, and within 25% four times in five, though small ones can be far off."}, "notes": ["The gradients are for atoms at rest. Vzz is the tensor's principal value of largest size. A coupling is the size of eQVzz/h, for the isotope's tabulated quadrupole moment Q (Stone, IAEA, INDC(NDS)-0833, 2021). A site's number counts its element's sites in the structure's order.", "The remaining notes are on the crystal's structure and ground state.", "The gap in r²SCAN is typically 20 to 30% too narrow, by our tests."], "values": {"sites": {"Ca": {"Vzz_1e21_V_per_m2": -4.39, "asymmetry": 0.76, "isotope": "43Ca", "quadrupole_coupling_size_MHz": 4.33, "highest_NQR_line_MHz": 0.871}, "B1": {"Vzz_1e21_V_per_m2": -0.22, "asymmetry": 0.5, "Vzz_axis": "at 26° to its shortest bond (to O)", "isotope": "11B", "quadrupole_coupling_size_MHz": 0.22, "highest_NQR_line_MHz": 0.114}, "B2": {"Vzz_1e21_V_per_m2": 2.63, "asymmetry": 0.15, "Vzz_axis": "at 88° to its shortest bond (to O)", "isotope": "11B", "quadrupole_coupling_size_MHz": 2.58, "highest_NQR_line_MHz": 1.29}, "B3": {"Vzz_1e21_V_per_m2": 2.62, "asymmetry": 0.22, "Vzz_axis": "at 87° to its shortest bond (to O)", "isotope": "11B", "quadrupole_coupling_size_MHz": 2.57, "highest_NQR_line_MHz": 1.29}, "B4": {"Vzz_1e21_V_per_m2": 2.52, "asymmetry": 0.21, "Vzz_axis": "at 89° to its shortest bond (to O)", "isotope": "11B", "quadrupole_coupling_size_MHz": 2.48, "highest_NQR_line_MHz": 1.25}, "B5": {"Vzz_1e21_V_per_m2": 0.23, "asymmetry": 0.59, "Vzz_axis": "at 71° to its shortest bond (to O)", "isotope": "11B", "quadrupole_coupling_size_MHz": 0.226, "highest_NQR_line_MHz": 0.119}, "B6": {"Vzz_1e21_V_per_m2": 2.49, "asymmetry": 0.13, "Vzz_axis": "at 87° to its shortest bond (to O)", "isotope": "11B", "quadrupole_coupling_size_MHz": 2.44, "highest_NQR_line_MHz": 1.22}, "O1": {"Vzz_1e21_V_per_m2": 8.14, "asymmetry": 0.52, "isotope": "17O", "quadrupole_coupling_size_MHz": 5.04, "highest_NQR_line_MHz": 1.44}, "O2": {"Vzz_1e21_V_per_m2": 9.69, "asymmetry": 0.7, "isotope": "17O", "quadrupole_coupling_size_MHz": 6.0, "highest_NQR_line_MHz": 1.67}, "O3": {"Vzz_1e21_V_per_m2": 8.82, "asymmetry": 0.51, "isotope": "17O", "quadrupole_coupling_size_MHz": 5.46, "highest_NQR_line_MHz": 1.57}, "O4": {"Vzz_1e21_V_per_m2": 8.37, "asymmetry": 0.42, "isotope": "17O", "quadrupole_coupling_size_MHz": 5.18, "highest_NQR_line_MHz": 1.5}, "O5": {"Vzz_1e21_V_per_m2": 8.54, "asymmetry": 0.33, "isotope": "17O", "quadrupole_coupling_size_MHz": 5.29, "highest_NQR_line_MHz": 1.55}, "O6": {"Vzz_1e21_V_per_m2": 9.44, "asymmetry": 0.67, "isotope": "17O", "quadrupole_coupling_size_MHz": 5.84, "highest_NQR_line_MHz": 1.63}, "O7": {"Vzz_1e21_V_per_m2": 7.84, "asymmetry": 0.38, "isotope": "17O", "quadrupole_coupling_size_MHz": 4.85, "highest_NQR_line_MHz": 1.42}, "O8": {"Vzz_1e21_V_per_m2": 8.68, "asymmetry": 0.38, "isotope": "17O", "quadrupole_coupling_size_MHz": 5.38, "highest_NQR_line_MHz": 1.57}, "O9": {"Vzz_1e21_V_per_m2": 8.64, "asymmetry": 0.3, "isotope": "17O", "quadrupole_coupling_size_MHz": 5.35, "highest_NQR_line_MHz": 1.58}, "O10": {"Vzz_1e21_V_per_m2": 10.0, "asymmetry": 0.3, "isotope": "17O", "quadrupole_coupling_size_MHz": 6.22, "highest_NQR_line_MHz": 1.83}}}, "structure": {"cell": {"a": 9.81, "b": 8.715, "c": 9.094, "beta": 116.8}, "sites": [["Ca", "4e", 0.2208, 0.1155, 0.4611], ["B", "4e", 0.0824, 0.0254, 0.7641], ["B", "4e", 0.0815, 0.735, 0.3776], ["B", "4e", 0.2167, 0.53, 0.5624], ["B", "4e", 0.3251, 0.5542, 0.2532], ["B", "4e", 0.4433, 0.1199, 0.2808], ["B", "4e", 0.4981, 0.2277, 0.0596], ["O", "4e", 0.0237, 0.6331, 0.2495], ["O", "4e", 0.0509, 0.6124, 0.8504], ["O", "4e", 0.1547, 0.0768, 0.9362], ["O", "4e", 0.169, 0.6822, 0.5344], ["O", "4e", 0.1961, 0.033, 0.6982], ["O", "4e", 0.3189, 0.0064, 0.219], ["O", "4e", 0.3741, 0.6382, 0.3966], ["O", "4e", 0.4048, 0.549, 0.1632], ["O", "4e", 0.4216, 0.2308, 0.1531], ["O", "4e", 0.4302, 0.1902, 0.4192]], "relaxed_in": "r²SCAN", "starting_structure": "a calculated one from the Materials Project"}, "ground_state": {"method": "r²SCAN", "program": "dft", "energy_above_hull_meV_per_atom": 0, "magnetic_order": "none"}, "notes_on_the_results": {"notes": ["By Löwdin's projections, B2's p orbital along the axis of Vzz holds 0.50 electrons, and the two across it 0.61 each on average; B3's p orbital along the axis of Vzz holds 0.50 electrons, and the two across it 0.61 each on average; B4's p orbital along the axis of Vzz holds 0.50 electrons, and the two across it 0.62 each on average. These counts move charge from anions to cations, so they compare only between sites with like neighbours, and to about 0.03 electron. In our tests an imbalance of under 0.2 electron followed the gradient poorly."]}, "run_times": {"this_property": ["r²SCAN single point with electric field gradients (68 atoms, 60 k-points): 19 s on 16 vCPUs (AMD EPYC).", "r²SCAN single point (68 atoms, 60 k-points): 32 s on 16 vCPUs (AMD EPYC).", "Together these used 14 vCPU-minutes."]}}